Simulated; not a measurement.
{"formula": "Mg2Pd5ZnSi2", "space_group": "P4/mbm", "property": "Bader charges", "method": {"name": "r²SCAN, with Bader's analysis of the density", "program": "our DFT code", "known_error": "In our tests on over 100 crystals, our DFT code's and VASP's mean charges of an element differed by 0.01 e in the median, and by about 0.3 e at most, in perchlorates, where our DFT code's match a calculation with all the electrons."}, "notes": ["Sites are numbered by element in the order of the structure's list, and are given only where an element's atoms differ by 0.05 e or more.", "A Bader charge is not an oxidation state: in a salt it's usually smaller, and in an alloy it also counts how the atoms share the space.", "Our own script averages the atoms' charges, and gives any maximum of the density on a bond between two like atoms of a non-metal or metalloid to those atoms.", "Electrons between the atoms, as in an electride, count as an atom's unless the density has a maximum there."], "values": {"mean_charges_e": {"Mg": 1.63, "Pd": -0.92, "Zn": 0.34, "Si": 0.51}, "charges_of_unlike_sites_e": {"Pd1": -1.12, "Pd2": -0.88}, "mean_basin_volumes_Å3": {"Mg": 6.0, "Pd": 20.8, "Zn": 13.0, "Si": 12.6}}, "structure": {"cell": {"a": 9.583, "c": 3.363}, "sites": [["Mg", "4g", 0.1701, 0.6701, 0], ["Pd", "2c", 0, 0.5, 0.5], ["Pd", "8j", 0.0736, 0.2023, 0.5], ["Zn", "2a", 0, 0, 0], ["Si", "4g", 0.3693, 0.8693, 0]], "relaxed_in": "r²SCAN", "starting_structure": "a calculated one from the Alexandria database"}, "ground_state": {"method": "r²SCAN", "program": "our DFT code", "energy_above_hull_meV_per_atom": 70, "magnetic_order": "none"}, "run_times": {"this_property": ["Our DFT code, r²SCAN single point with Bader charges (20 atoms, 288 k-points): 36 s on 16 vCPUs (Intel Xeon)."]}}